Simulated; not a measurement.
{"fragment": "SiH3Cl", "formula": "SiH3Cl", "covered_by": "F*, 21 in the cell, or 15.4 a nm²", "face": "C54-TiSi₂(111)", "about": "Part of a network of reactions for the thermal atomic layer deposition of TiSi2 on itself. The slab was cut from the crystal at rev-vdW-DF2's lattice (a = 4.805, b = 8.267, c = 8.541 Å), and is 6.9 Å thick, with its lowest 42% of atoms held and Si outermost. In rev-vdW-DF2 it had the lowest surface energy of 26 endings of 9 low-index faces that aren't polar, each in its smallest cell, at chemical potentials midway between those of the film's equilibria with its two neighbouring solids. In rev-vdW-DF2's tests of this slab with Cl, CO and an adatom, a finer k-mesh than the energies' moved an energy of adsorption by up to 0.01 eV (1.1%), a wider cell (where the site was the same) by 0.006 eV (0.5%), and more held layers by 0.04 eV (3.5%), where the percentages are of those energies' mean size. The film is taken to be this form of the crystal, though it may grow in another, or be amorphous.", "method": "Plane-wave PAW DFT in our DFT code. rev-vdW-DF2 made the structures and vibrations, from starts that learned potentials proposed, and r²SCAN+rVV10, optB88-vdW and RPBE are single points on those structures. optB88-vdW is close kin to rev-vdW-DF2, so their agreement shows little. RPBE has no dispersion, so it binds large fragments too weakly, to the slab and to each other. A star marks what is adsorbed. Energies are electronic, with no zero-point energy unless they say so. PET-MAD ran with D3 dispersion. The slab is Ti24Si48, with its lowest 30 atoms held, in a cell of 1.36 nm² by 25 Å, with a dipole correction. Its k-mesh is 2×2 shifted for structures and 3×3 for energies, which are extrapolated from a Gaussian smearing of 0.2 eV. Each energy had a search for lower electronic states. rev-vdW-DF2's also tested for a magnet, and the other methods have spin only where it found one. In a bond or a structure the slab's atoms are marked (s) and the layer's (l), and z is from the slab's highest atom under the layer alone. Atoms count as bonded within 1.22 times the sum of their covalent radii plus 0.1 Å, and hollows of different stacking aren't told apart. Wavenumbers are with the slab held still, so by the reduced mass the stretch of a bond to one of its atoms is too low, by up to about half where that atom is much the lighter. The layer is held still too, so the stretch of a heavy atom's bond to one of its light atoms can be several times too low. The layer's copies are spectators, and whatever the equation names is added to them. Every structure has that same count, which stay whole on the slab but are arranged anew, and its energy is taken against the layer alone, as its own search arranged it, which needn't be the lowest way. What is added can squeeze the spectators into the rest of a small cell, which can cost more than on a wide face at this coverage. Only a metal atom that is added, bare or in a complex, may bond to spectators, and not if one of its ligands is their like. Any other bond to one counts as another species, and so as another step. Whether such a layer would form, or last at a process's temperature, isn't tested here.", "the_layer_alone_in_rev-vdW-DF2": {"copies_by_their_bonds": {"F to 1 Si and 1 Ti": 11, "F to 1 Si": 9, "F to 2 Ti": 1}, "it_rebuilds_the_face": "It moves atoms of the slab by up to about 1.7 Å."}, "known_errors": ["Against 9 binding energies of H, O and small molecules on Ru, Rh and Ir, derived from measurements, the mean absolute error was 0.33 eV (29% of the mean size) in rev-vdW-DF2, 0.49 (43%) in r²SCAN+rVV10, 0.33 (29%) in optB88-vdW and 0.29 (25%) in RPBE. In rev-vdW-DF2, all of them were too strong. RPBE's error is mostly that of NH₃ and two alkanes, which it binds too weakly or not at all. In rev-vdW-DF2, 7 differences between them of over 0.2 eV (0.61 on average) were 25% off, and 100% had the right sign. So rev-vdW-DF2 missed our pass mark (0.2 eV and 25%, with differences under 50% off and 85% right in sign). Trends between faces are barely tested. No measured case had a halogen, a precursor or a large ligand, or was on Mo or a compound.", "That check is of clean faces. Among spectators only two values were checked, water's binding among O on Ru and CO's barrier to burning among O on Rh (with 0.44 of a layer, against the measured 0.5), and the mean absolute error was 0.18 eV (20% of the mean size) in rev-vdW-DF2, 0.33 (37%) in r²SCAN+rVV10, 0.18 (21%) in optB88-vdW and 0.27 (30%) in RPBE. These are too few for a pass.", "A lower arrangement may exist. A fragment that is no step's reactant has seldom had such a start.", "Of 161 random states and tops on covered faces, a search twice as long from another seed found one lower by over 0.1 eV for 29 (18%), by 1.12 eV at most, and only a higher one for 25. It found one for 1 of the 2 that had none.", "In 14 random cases with no spin in the narrower cells, VASP's r²SCAN+rVV10 gave the saddles' heights over their two ends within 0.008 eV of this program's on average (1.0% of their mean size), and 0.04 eV at worst."], "search": "The learned potential PET-MAD relaxed 112 starts, and then 96 changes to the lowest. The starts brought the free molecule down onto the layer or into a hole in it, or took its poses from the clean face, so a lower form may lie behind a barrier. One more had DFT's state on the clean face, held while the spectators settled. Some were set aside, as one of the slab's atoms left its site (15 starts); it broke up (6 starts); it bonded to a spectator (1 start). Another learned potential relaxed the lowest again. DFT relaxed 5 of the proposed structures.", "reaction": "SiH3Cl(g) → SiH3Cl*", "its_energy_eV": {"covered": {"rev-vdW-DF2": -0.26, "r²SCAN+rVV10": -0.28, "optB88-vdW": -0.38, "RPBE": 0.09, "range": "0.47 eV, 186% of their mean size (0.12 eV without RPBE)", "signs": "differ, but only by RPBE's"}, "clean": {"rev-vdW-DF2": -0.28, "r²SCAN+rVV10": -0.28, "optB88-vdW": -0.35, "RPBE": 0.14}}, "rise_from_the_clean_face_eV": {"rev-vdW-DF2": 0.02, "r²SCAN+rVV10": 0.01, "optB88-vdW": -0.02, "RPBE": -0.05, "range": "0.07 eV, of values near zero (0.04 eV without RPBE)", "signs": "too near zero to tell"}, "in_rev-vdW-DF2": {"bonded": "it lies clear of the slab", "bonded_on_the_clean_face": "no bond to the slab", "bonds_to_the_slab_Å": "none, and the nearest contact is 3.96 Å", "own_bonds_Å": {"Si1–H2": 1.49, "Si1–H3": 1.49, "Si1–H4": 1.49, "Si1–Cl5": 2.07}, "bader_charge_e": 0.03, "bader_charges_e": {"Si1": 2.69, "H2": -0.65, "H3": -0.64, "H4": -0.64, "Cl5": -0.75}, "work_function_eV": {"the_layer_alone": 6.18, "with_it": 6.15}, "wavenumbers_cm-1": "22 33 43 49 71 141 516 637 638 913 925 928 2181 2194 2206", "to_the_nearest_spectators_Å": ["H4–F(l) 2.82", "H3–F(l) 3.25", "Cl5–F(l) 3.34"], "structure_Å": "Si1 0.00 0.00 2.92; H2 0.21 -0.38 4.34; H3 1.17 0.76 2.41; H4 -0.25 -1.20 2.08; Cl5 -1.67 1.23 2.83; F(l) -0.30 -2.44 -0.45; F(l) 2.93 1.06 -0.30; F(l) -1.41 2.80 -0.10"}, "doubts": ["Some of these results are doubtful; see the notes after them."], "notes_on_the_results": {"doubts": ["SiH3Cl*, with the layer, moves an atom of the slab by about 2.01 Å, so it doesn't simply lie on the face as that was cut.", "SiH3Cl* on the clean face has a pose 0.24 eV lower in rev-vdW-DF2 that counts as broken, though its Si–H distance is only 1.93 Å, so its energy depends on where a bond is taken to end.", "In rev-vdW-DF2 3 of 5 starts of SiH3Cl* on the clean face didn't stay as they were. The lowest of those became SiH2Cl* + H*, 0.24 eV below the given state, which may be short-lived."]}, "run_times": ["a search for a fragment's layers with the learned potential PET-MAD (102 atoms): 4,499 s on 16 vCPUs (AMD EPYC).", "anneals by molecular dynamics, and relaxations with a learned potential, and not DFT (93 atoms): 82 s on one shared H100.", "relaxations with a learned potential, and not DFT, 2 runs (93 to 98 atoms): 2 to 4 s each on one shared H100.", "rev-vdW-DF2 relaxation of a slab in our DFT code, 10 runs (93 to 98 atoms): 66 to 735 s each on 16 vCPUs (AMD EPYC, Intel Xeon).", "rev-vdW-DF2 single point on a slab in our DFT code, with a search for lower electronic states, 6 runs (93 to 98 atoms): 48 to 306 s each on 16 vCPUs (AMD EPYC, Intel Xeon).", "a search for a fragment's poses with the learned potential PET-MAD (77 atoms): 206 s on 16 vCPUs (AMD EPYC).", "a search for a fragment's poses among spectators with the learned potential PET-MAD (98 atoms): 1,499 s on 16 vCPUs (AMD EPYC).", "a search for spectators' places around a held fragment with the learned potential PET-MAD (98 atoms): 384 s on 16 vCPUs (AMD EPYC).", "r²SCAN+rVV10 single point on a slab in our DFT code, with a search for lower electronic states, 3 runs (93 to 98 atoms): 109 to 376 s each on 16 vCPUs (AMD EPYC, Intel Xeon).", "optB88-vdW single point on a slab in our DFT code, with a search for lower electronic states, 3 runs (93 to 98 atoms): 48 to 196 s each on 16 vCPUs (AMD EPYC, Intel Xeon).", "RPBE single point on a slab in our DFT code, with a search for lower electronic states, 3 runs (93 to 98 atoms): 33 to 82 s each on 16 vCPUs (AMD EPYC, Intel Xeon).", "rev-vdW-DF2 force constants of an adsorbate by finite differences in our DFT code (98 atoms): 1,518 s on 16 vCPUs (Intel Xeon)."]}